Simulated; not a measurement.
{"formula": "CaBiO(CO3)F", "space_group": "Pcca", "property": "orbital make-up of the electronic states", "method": {"name": "r²SCAN, with Löwdin's projections of the states", "program": "our DFT code", "known_error": "In our tests on 61 crystals, our DFT code and VASP agreed within 0.05 eV on a centre and 1 point on a share nine times in ten, but another choice of orbitals often changes a share by 10 to 60% of itself, and typically moves a centre by 0.1 eV, or by 0.3 for an early metal's d and 0.7 for a metal's p."}, "notes": ["Our DFT code projects the states on free atoms' orbitals, made orthogonal by Löwdin's method, and our own script averages over energy, so counts and shares are approximate.", "A shell's centre is the mean energy of the middle 80% of its filled states, over all its element's atoms, and its marks are the means around their 10% and 90% points. Its count includes its share of the bonds, so a formally empty shell has one too.", "What a shell has below the lowest energy that is counted, as in the 2s bands of N, O and F, is left out, so its count can be short.", "Energies are from the valence-band top, and states are counted down to −12 eV, or −17 for Bi 6s. A shell may have gaps between its marks, so its centre is a mean and needn't be a level. Weight in a distant band can pull a mark far out, and the centre too.", "The shares of the highest filled and the lowest empty state are means over any states that are degenerate with them. Those within 0.3 eV can differ, since a flatter band nearby can outweigh that state.", "The rest of the states lies in shells that aren't named, such as most elements' outer s, or in no orbital, as between the atoms. Most metals' empty p shells aren't projected on, so their neighbours' counts and shares take in part of that weight.", "The empty d shell of Ca is projected on for the shares, and not for the counts.", "The d shell of Ca is wide enough to take in part of the neighbours' states, so its weight in the filled states can be too high.", "These states are calculated without spin–orbit coupling, which would split Bi 6p.", "The remaining notes are on the crystal's structure and ground state.", "With spin–orbit coupling a gap in r²SCAN is usually too narrow, so it needn't be nearer the real one than the gap without."], "values": {"filled_shells": {"Bi 6s": {"electrons_per_atom": 1.8, "centre_eV": -8.63, "lower_mark_eV": -10.5, "upper_mark_eV": -1.8}, "Bi 6p": {"electrons_per_atom": 1.3, "centre_eV": -3.75, "lower_mark_eV": -6.5, "upper_mark_eV": -1.8}, "C 2p": {"electrons_per_atom": 1.4, "centre_eV": -5.94, "lower_mark_eV": -6.7, "upper_mark_eV": -4.6}, "O 2p": {"electrons_per_atom": 4.9, "centre_eV": -3.06, "lower_mark_eV": -7.0, "upper_mark_eV": -0.6}, "F 2p": {"electrons_per_atom": 5.8, "centre_eV": -3.23, "lower_mark_eV": -4.1, "upper_mark_eV": -2.3}}, "shares_within_0.3_eV_of_the_valence_band_top_percent": {"O 2p": 96, "Ca 3d": 1, "F 2p": 1, "Bi 6p": 1, "the rest": 1}, "shares_within_0.3_eV_of_the_conduction_band_bottom_percent": {"Bi 6p": 73, "O 2p": 4, "the rest": 22}, "shares_of_the_highest_filled_state_percent": {"O 2p": 98, "F 2p": 1, "the rest": 1}, "shares_of_the_lowest_empty_state_percent": {"Bi 6p": 75, "O 2p": 2, "Ca 3d": 1, "the rest": 23}}, "structure": {"cell": {"a": 5.354, "b": 13.591, "c": 5.359}, "sites": [["Ca", "4c", 0, 0.4006, 0.25], ["Bi", "4c", 0, 0.0945, 0.25], ["C", "4c", 0, 0.7439, 0.25], ["O", "4c", 0, 0.8406, 0.25], ["O", "4d", 0.25, 0, 0.0027], ["O", "8f", 0.1482, 0.3007, 0.8973], ["F", "4e", 0.25, 0.5, 0.0125]], "relaxed_in": "r²SCAN", "starting_structure": "a measured one from the Crystallography Open Database"}, "ground_state": {"method": "r²SCAN", "program": "our DFT code", "energy_above_hull_meV_per_atom": 0, "magnetic_order": "none"}, "notes_on_the_results": {"notes": ["The remaining notes are on the crystal's structure and ground state.", "Without spin–orbit coupling, a wide gap in r²SCAN of an oxide of Bi is typically within about 10% of the measured edge of absorption."]}, "run_times": {"this_property": ["Our DFT code, r²SCAN single point with density of states, 2 runs (32 atoms, 75 k-points, 484-point k-mesh for the density of states): 43 to 44 s each on 16 vCPUs (AMD EPYC).", "Of these, the runs added for the analysis of the shells (methods run: r²SCAN) used 12 vCPU-minutes.", "Of these, the runs added for the analysis of the band edges (methods run: r²SCAN) used 11 vCPU-minutes.", "A calculation may also rest on runs that weren't added for it."]}}